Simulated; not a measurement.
{"material": "amorphous Sb₂₈Se₇₂", "nominal_atomic_percent": {"Sb": 28.0, "Se": 72.0}, "how_its_cells_were_made": "A learned potential (a NEP) cooled 6 melts of about 100 atoms (starting temperature 1200 K) at 0.7 K/ps, under 0.3 GPa, and another, PET-MAD, annealed them. VASP, in r²SCAN+rVV10 without spin, then relaxed each glass's atoms and volume at 0 K. The melts were cooled under a load, which was chosen to bring six trial glasses near their measured densities. So fast a quench leaves more disorder than a real glass has, and the composition may really crystallise or unmix.", "cell": "Number 1 of 6. One cell's values scatter about the glass's.", "atoms_in_the_cell": {"Sb": 28, "Se": 72}, "structure": {"method": "A learned potential's quench, last relaxed in r²SCAN+rVV10 by our DFT code.", "cubic_cell_side_angstrom": 14.518, "positions_angstrom": {"Sb": [[7.34, 1.24, 13.36], [7.51, 9.4, 12.55], [4.57, 0.86, 1.13], [8.9, 7.46, 5.09], [1.95, 10.26, 8.97], [0.99, 14.24, 8.81], [5.85, 13.71, 8.52], [11.16, 6.04, 8.77], [1.24, 9.0, 12.68], [10.54, 9.72, 7.77], [12.81, 4.96, 5.21], [14.26, 13.25, 13.84], [3.73, 7.09, 9.58], [11.12, 1.52, 0.79], [10.65, 7.48, 11.82], [9.84, 0.61, 6.62], [13.03, 14.35, 5.4], [10.29, 10.98, 0.07], [6.4, 4.18, 2.48], [2.45, 4.25, 3.29], [3.17, 0.48, 12.19], [4.58, 3.68, 8.4], [11.46, 3.61, 12.01], [0.81, 2.98, 6.53], [12.91, 12.15, 2.66], [7.22, 10.28, 3.73], [1.21, 7.42, 4.98], [5.11, 6.48, 5.31]], "Se": [[2.58, 1.37, 7.56], [12.26, 13.02, 9.5], [13.33, 4.09, 10.12], [4.74, 8.92, 13.95], [7.68, 5.76, 13.32], [2.82, 4.78, 5.86], [9.09, 7.64, 8.23], [10.31, 12.27, 2.29], [5.42, 13.9, 13.22], [2.4, 4.85, 9.25], [4.75, 10.51, 2.82], [0.93, 11.0, 5.33], [13.03, 2.06, 13.52], [4.54, 6.66, 13.3], [10.98, 12.84, 6.17], [8.26, 2.04, 2.72], [0.51, 11.69, 11.45], [9.27, 4.48, 9.91], [4.62, 2.47, 3.38], [3.59, 13.51, 9.98], [7.54, 0.25, 1.44], [8.52, 11.4, 8.02], [9.91, 9.92, 11.49], [4.26, 6.26, 2.73], [13.76, 14.42, 1.76], [4.93, 12.81, 3.3], [9.61, 6.98, 14.12], [5.84, 6.0, 8.26], [7.72, 10.99, 0.1], [0.39, 5.94, 3.04], [7.01, 4.73, 5.06], [14.41, 9.43, 3.93], [9.37, 2.89, 13.83], [7.59, 14.27, 5.65], [7.76, 6.03, 11.02], [6.67, 8.85, 5.87], [10.86, 1.56, 10.41], [2.1, 3.91, 0.66], [12.81, 11.16, 10.8], [3.61, 10.01, 12.2], [8.65, 13.75, 12.11], [6.07, 1.16, 6.8], [6.69, 10.24, 8.95], [12.02, 3.85, 1.56], [13.36, 1.13, 7.63], [0.9, 8.18, 10.2], [7.01, 1.99, 10.8], [10.16, 4.71, 2.76], [4.53, 12.07, 6.88], [12.76, 8.04, 13.26], [10.42, 9.6, 5.18], [2.2, 6.65, 13.65], [11.23, 1.48, 4.55], [6.45, 11.25, 11.07], [4.93, 3.11, 10.95], [13.73, 10.96, 0.48], [2.04, 1.62, 0.41], [14.38, 10.81, 7.44], [10.61, 13.39, 13.2], [3.58, 13.33, 5.15], [0.91, 2.09, 4.11], [3.23, 8.51, 7.46], [2.31, 13.12, 13.93], [12.48, 0.15, 11.33], [11.35, 6.55, 3.62], [8.11, 8.14, 2.61], [0.31, 5.16, 11.69], [13.85, 6.77, 6.72], [0.59, 1.05, 11.0], [13.47, 5.77, 13.53], [5.51, 2.95, 14.33], [10.87, 4.32, 6.89]]}}, "density": {"method": "The volume that VASP's r²SCAN+rVV10 gave after the learned potential's quench.", "known_error": "It was about 4% under the measured density in 32 chalcogenide glasses and films.", "g_per_cm3": 4.94}, "thermal_conductivity": {"method": "Calculated by the harmonic theory of Allen and Feldman, in r²SCAN+rVV10 without spin, by our plane-wave PAW DFT code. That relaxed the cell's atoms again at its volume, to 0.003 eV/Å, and found its force constants by perturbation theory, at 300 eV and Γ. They were interpolated to 4×4×4 wavevectors. The long-ranged forces of the Born charges are left out in this cell, and the levels there are smeared by 0.05 eV. A mode's diffusivity sums its couplings to the others by the heat flux, and we gave that sum's delta function a Gaussian's standard deviation of 0.34 meV, which is four spacings of the lower half of the modes. The modes have Bose–Einstein statistics, and the structure is frozen at every temperature. Anharmonicity, the long free paths of sound waves, any electrons' heat and a film's interfaces are left out.", "known_error": "It usually reads low, and it failed its check on changes. For about 35 chalcogenide glasses and films at room temperature, it gave a median of about 0.75 of the measured value, and 0.6 to 1.15 for eight in ten. Most bulk selenides read about 0.7, as did Ge₂Sb₂Te₅, the best-measured film, while one laboratory's films and two Te-rich glasses mostly read high. It followed the changes among bulk Ge–Ga–Se glasses, but among like tellurides it did worse than assuming none. Other temperatures are unchecked, and many such glasses soften or crystallise below 600 K.", "at_300_k_w_per_m_k": 0.152, "along_x_y_and_z_at_300_k_w_per_m_k": [0.17, 0.143, 0.144], "by_temperature_w_per_m_k": {"100 K": 0.139, "150 K": 0.147, "200 K": 0.15, "250 K": 0.151, "300 K": 0.152, "400 K": 0.153, "500 K": 0.154, "600 K": 0.154}, "notes_on_the_results": {"cautions": ["Its response to a field was very uneven, or off by over 10% by the program's estimate, so it was run again without the field."]}}, "run_times": ["r²SCAN+rVV10 relaxation, perturbation theory with a field and Allen–Feldman sums in our DFT code (100 atoms): 1,187 s on 16 vCPUs (AMD EPYC).", "r²SCAN+rVV10 relaxation, perturbation theory and Allen–Feldman sums in our DFT code (100 atoms): 1,034 s on 16 vCPUs (AMD EPYC)."]}